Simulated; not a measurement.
{"subject": "Diffusion of Ni along the coincidence interface of Ir(111) with Si-terminated 3C-SiC(111)", "series": ["Solutes and the host's own atoms diffusing along the coincidence interface of Ir(111) with Si-terminated 3C-SiC(111), in which the moving element changes", "Diffusion of Ni along interfaces of Ir (fcc), in which the liner or cap changes"], "method": "Plane-wave PAW r²SCAN, at a cutoff of 570 eV, with no spin–orbit coupling, zero-point energy, tunnelling or entropy. The periodic cell has 144 sites and one defect, 9.4 Å from its images. Its size is fixed, as are the atoms at its second interface, 13.2 Å away through the Ir and 10.3 Å on the other side. The perfect crystal's cell has 108 sites, and meshes that are about as dense. A learned potential proposed the defect's forms and the hops between them, some of several atoms at once, from 4.5 Å into the Ir, where heights are negative, to 1.0 Å beyond the interface. The guest wasn't tried on the sites of the SiC or inside that, where it may lie lower. An optimiser of ours then relaxed on r²SCAN's forces the forms that might be lowest, and the forms and saddles of the lowest routes, aiming at 0.03 eV/Å, on 6 k-points and with a Gaussian smearing of 0.25 eV. It passed by those of the host's hops that the potential, corrected by the case's DFT results, put about 0.3 eV or more under their route's top. Hops in which atoms pass from site to site in a ring round the cell were left out. Each relaxed hop was traced from end to end, in steps that move no atom by more than about 1 Å, so a short one may have no points but its ends and its top. No frequencies were calculated. Each energy is a single point on 31 k-points, with a search for lower electronic states, extrapolated from a smearing of 0.15 eV. There the program solves a few k-points and interpolates to the rest, and the search's trials take a coarser mesh. The other methods are such single points on r²SCAN's deciding structures, on 31 k-points, scaled to their own volume of Ir: PBEsol (390 eV, lengths × 0.9959) and RPBE (390 eV, lengths × 1.011). Lengths, charges and moments are r²SCAN's. A route is a chain of hops that carries Ni on without end, at least partly along the named direction, and its migration barrier is its highest point over that defect's lowest form. A guest and its vacancy or extra atom travel together, within about half the cell's width, so routes on which they part are left out. Each activation energy counts from the lowest state in its own cell, so where the interface binds the mover it can have a higher one than the crystal and still carry more. An activation energy adds the cost of forming that defect from the lowest state of Ni in the same cell, with the host's atoms taken from or given to the perfect crystal.", "known_errors": "In random cases without a gap, a second search, twice as hard and on another potential, changed the easiest direction's value by 0.03 eV on average (2% of the mean value), and by over 0.1 eV in 4 of 32, and the other direction's by 0.02 eV on average (1% of the mean value), and by over 0.1 eV in 3 of 32. In tests, mostly of metals' grain boundaries, a new search in a cell of about twice the area changed the easiest direction's value by 0.15 eV on average (8% of the mean value), and by over 0.1 eV in 7 of 12, and the other direction's by 0.13 eV on average (6% of the mean value), and by over 0.1 eV in 3 of 11. One ordered boundary or interface at 0 K isn't a real one, which is more disordered and has many routes.", "lab_check": "This sort missed its lab check, of activation energies along wires' interfaces. Differences between liners or caps were off by 0.39 eV, or 128% of their measured size. Real liners and caps are often amorphous, and ours are crystals.", "clean_interface": {"method": "r²SCAN", "surface_cells_of_wire_and_partner": [4, 3], "angle_between_their_shortest_lattice_vectors_deg": 30.0, "wire_strain_percent": 0, "partner_principal_strains_percent": [1.9, 1.9], "wire_thickness_A": 13.2, "partner_thickness_A": 10.3, "wire_atoms_in_a_full_layer": 12, "wire_atoms_added_at_the_interface": 0, "wires_outer_layers": [{"atoms": 12, "spacing_from_the_partners_first_layer_A": 2.29}], "pairs_across_the_interface": {"Ir-C": {"shortest_A": 2.82}, "Ir-Si": {"shortest_A": 2.41, "within_3.02_A": {"pairs_per_nm2": 23.4, "mean_A": 2.69}}}, "work_of_separation_J_m2": 4.42, "work_of_parting_one_layer_within_the_wire_J_m2": 4.22, "found_by": "learned potentials' searches over translations and the number of the wire's atoms, with the lowest forms relaxed in r²SCAN. The orientation and termination were chosen, and the interface was kept sharp."}, "doubts": ["Some of these results are doubtful; see the notes after them."], "in_the_perfect_crystal": [{"defect": "Ni on a site", "searched": {"PET-MAD": {"starts": 5, "forms": 1}, "r²SCAN": {"forms": 1}}, "forms": [{"form": "A", "Ni": {"neighbours_A": {"Ir": [2.7, 2.7, 2.7, 2.7, 2.7, 2.7, 2.7, 2.7, 2.7, 2.7, 2.7, 2.7]}, "next_atom_beyond_those_A": 3.83, "Voronoi_volume_A3": 14.0, "from_the_nearest_Ir_site_A": 0.0, "Bader_charge_e": 0.38, "moment_muB": 0.62}, "over_the_lowest_form_eV": {"r²SCAN": 0.0}}], "lowest_form_over_the_lowest_state_of_Ni_here_eV": {"r²SCAN": 0.0, "PBEsol": 0.0, "RPBE": 0.0}}, {"defect": "Ni in place of Ir, with one Ir vacancy", "searched": {"PET-MAD": {"starts": 20, "forms": 5, "paths": 10}, "r²SCAN": {"forms": 4, "paths": 2}}, "forms": [{"form": "A", "Ni": {"neighbours_A": {"Ir": [2.7, 2.7, 2.7, 2.7, 2.7, 2.7, 2.7, 2.7, 2.71, 2.71, 2.72, 2.72]}, "next_atom_beyond_those_A": 3.83, "Voronoi_volume_A3": 14.0, "from_the_nearest_Ir_site_A": 0.0, "Bader_charge_e": 0.36, "moment_muB": 0.44}, "emptiest_Ir_site_before_it_was_emptied": {"neighbours_A": {"Ir": [2.72, 2.72, 2.72, 2.72, 2.72, 2.72, 2.72, 2.72, 2.72, 2.72, 2.72, 2.72]}, "next_atom_beyond_those_A": 3.84, "Voronoi_volume_A3": 14.2}, "nearest_atom_to_that_site_now_A": 2.67, "Ni_to_that_A": 4.71, "over_the_lowest_form_eV": {"r²SCAN": 0.0}}, {"form": "B", "Ni": {"neighbours_A": {"Ir": [2.7, 2.7, 2.7, 2.7, 2.7, 2.7, 2.71, 2.71, 2.71, 2.71, 2.72, 2.74]}, "next_atom_beyond_those_A": 3.83, "Voronoi_volume_A3": 14.0, "from_the_nearest_Ir_site_A": 0.01, "Bader_charge_e": 0.4, "moment_muB": 0.69}, "emptiest_Ir_site_before_it_was_emptied": {"neighbours_A": {"Ir": [2.72, 2.72, 2.72, 2.72, 2.72, 2.72, 2.72, 2.72, 2.72, 2.72, 2.72, 2.72]}, "next_atom_beyond_those_A": 3.84, "Voronoi_volume_A3": 14.2}, "nearest_atom_to_that_site_now_A": 2.68, "Ni_to_that_A": 5.43, "over_the_lowest_form_eV": {"r²SCAN": 0.03}}, {"form": "C", "Ni": {"neighbours_A": {"Ir": [2.7, 2.7, 2.71, 2.71, 2.71, 2.71, 2.71, 2.71, 2.71, 2.71, 2.73, 2.73]}, "next_atom_beyond_those_A": 3.83, "Voronoi_volume_A3": 14.1, "from_the_nearest_Ir_site_A": 0.0, "Bader_charge_e": 0.37, "moment_muB": 0.54}, "emptiest_Ir_site_before_it_was_emptied": {"neighbours_A": {"Ir": [2.72, 2.72, 2.72, 2.72, 2.72, 2.72, 2.72, 2.72, 2.72, 2.72, 2.72, 2.72]}, "next_atom_beyond_those_A": 3.84, "Voronoi_volume_A3": 14.2}, "nearest_atom_to_that_site_now_A": 2.68, "Ni_to_that_A": 6.08, "over_the_lowest_form_eV": {"r²SCAN": 0.07}}, {"form": "D", "Ni": {"neighbours_A": {"Ir": [2.66, 2.66, 2.66, 2.67, 2.68, 2.68, 2.72, 2.72, 2.72, 2.73, 2.77]}, "next_atom_beyond_those_A": 3.76, "Voronoi_volume_A3": 15.0, "from_the_nearest_Ir_site_A": 0.06, "Bader_charge_e": 0.36, "moment_muB": 0.37}, "emptiest_Ir_site_before_it_was_emptied": {"neighbours_A": {"Ir": [2.72, 2.72, 2.72, 2.72, 2.72, 2.72, 2.72, 2.72, 2.72, 2.72, 2.72, 2.72]}, "next_atom_beyond_those_A": 3.84, "Voronoi_volume_A3": 14.2}, "nearest_atom_to_that_site_now_A": 2.66, "Ni_to_that_A": 2.66, "over_the_lowest_form_eV": {"r²SCAN": 0.09}}], "lowest_form_over_the_lowest_state_of_Ni_here_eV": {"r²SCAN": 1.66, "PBEsol": 1.89, "RPBE": 1.56}, "main_hops": [{"hop": 1, "between_forms": ["D", "D"], "atoms_that_move_A": [["Ni", 2.61]], "Ni_at_the_top": {"neighbours_A": {"Ir": [2.42, 2.42, 2.42, 2.42]}, "next_atom_beyond_those_A": 2.95, "Voronoi_volume_A3": 17.3, "Bader_charge_e": 0.46, "moment_muB": 0.96}, "top_over_its_two_ends_eV": {"r²SCAN": [1.18, 1.18]}, "top_over_the_lowest_form_eV": {"r²SCAN": 1.27}}, {"hop": 2, "between_forms": ["D", "D"], "atoms_that_move_A": [["Ir", 2.64]], "Ir_at_the_top": {"neighbours_A": {"Ni": [2.38], "Ir": [2.46, 2.49, 2.58, 2.74, 2.74]}, "next_atom_beyond_those_A": 3.14, "Voronoi_volume_A3": 17.6, "Bader_charge_e": 0.04, "moment_muB": 0.0}, "top_over_its_two_ends_eV": {"r²SCAN": [2.23, 2.23]}, "top_over_the_lowest_form_eV": {"r²SCAN": 2.33}}], "lowest_route_in_any_direction": {"hops_in_a_repeat": 4, "repeat_A": 2.72, "highest_hop": 2, "migration_barrier_eV": {"r²SCAN": 2.33, "PBEsol": 2.44, "RPBE": 2.21}}}, {"defect": "Ni as an interstitial, or on a site beside an interstitial Ir atom", "not_calculated": "The learned potential put this defect's forms, and any routes that it found, over 1 eV above another's."}], "at_the_interface": [{"defect": "Ni on a site", "searched": {"PET-MAD": {"starts": 20, "forms": 4}, "r²SCAN": {"forms": 3}}, "forms": [{"form": "A", "Ni": {"height_A": -1.22, "neighbours_A": {"Ir": [2.62, 2.62, 2.62, 2.65, 2.65, 2.65, 2.76, 2.76, 2.77], "C": [2.91], "Si": [3.01, 3.01, 3.01]}, "next_atom_beyond_those_A": 3.79, "Voronoi_volume_A3": 14.6, "from_the_nearest_Ir_site_A": 0.07, "Bader_charge_e": 0.33, "moment_muB": 0.13}, "over_the_lowest_form_eV": {"r²SCAN": 0.0}}], "lowest_form_over_the_lowest_state_of_Ni_here_eV": {"r²SCAN": 0.0, "PBEsol": 0.0, "RPBE": 0.0}}, {"defect": "Ni in place of Ir, with one Ir vacancy", "searched": {"PET-MAD": {"starts": 96, "forms": 64, "paths": 221}, "r²SCAN": {"forms": 12, "paths": 5, "further_tops_looked_at": 10}}, "forms": [{"form": "A", "Ni": {"height_A": -1.16, "neighbours_A": {"Ir": [2.62, 2.62, 2.62, 2.68, 2.69, 2.69, 2.78, 2.78, 2.79], "C": [2.84], "Si": [2.97, 2.97, 2.97]}, "next_atom_beyond_those_A": 3.82, "Voronoi_volume_A3": 14.6, "from_the_nearest_Ir_site_A": 0.01, "Bader_charge_e": 0.42, "moment_muB": 0.85}, "emptiest_Ir_site_before_it_was_emptied": {"height_A": -1.15, "neighbours_A": {"Ir": [2.67, 2.67, 2.67, 2.7, 2.7, 2.7, 2.77, 2.77, 2.77], "C": [2.82], "Si": [2.97, 2.97, 2.97]}, "next_atom_beyond_those_A": 3.84, "Voronoi_volume_A3": 14.8}, "nearest_atom_to_that_site_now_A": 2.61, "Ni_to_that_A": 5.44, "over_the_lowest_form_eV": {"r²SCAN": 0.0}}, {"form": "B", "Ni": {"height_A": -1.2, "neighbours_A": {"Ir": [2.62, 2.62, 2.62, 2.66, 2.66, 2.66, 2.81, 2.81, 2.82], "C": [2.89], "Si": [3.0, 3.0, 3.0]}, "next_atom_beyond_those_A": 3.79, "Voronoi_volume_A3": 14.8, "from_the_nearest_Ir_site_A": 0.05, "Bader_charge_e": 0.4, "moment_muB": 0.64}, "emptiest_Ir_site_before_it_was_emptied": {"height_A": -1.15, "neighbours_A": {"Ir": [2.67, 2.67, 2.67, 2.7, 2.7, 2.7, 2.77, 2.77, 2.77], "C": [2.82], "Si": [2.97, 2.97, 2.97]}, "next_atom_beyond_those_A": 3.84, "Voronoi_volume_A3": 14.8}, "nearest_atom_to_that_site_now_A": 2.62, "Ni_to_that_A": 5.43, "over_the_lowest_form_eV": {"r²SCAN": 0.04}}, {"form": "C", "Ni": {"height_A": -1.17, "neighbours_A": {"Si": [2.42], "Ir": [2.63, 2.64, 2.66, 2.68, 2.69, 2.7, 2.72, 2.72]}, "next_atom_beyond_those_A": 3.31, "Voronoi_volume_A3": 15.5, "from_the_nearest_Ir_site_A": 0.03, "Bader_charge_e": 0.14, "moment_muB": 0.0}, "emptiest_Ir_site_before_it_was_emptied": {"height_A": -1.15, "neighbours_A": {"Ir": [2.67, 2.67, 2.67, 2.7, 2.7, 2.7, 2.77, 2.77, 2.77], "C": [2.82], "Si": [2.97, 2.97, 2.97]}, "next_atom_beyond_those_A": 3.84, "Voronoi_volume_A3": 14.8}, "nearest_atom_to_that_site_now_A": 2.62, "Ni_to_that_A": 2.75, "over_the_lowest_form_eV": {"r²SCAN": 0.36}}, {"form": "D", "Ni": {"height_A": -1.19, "neighbours_A": {"Si": [2.38], "Ir": [2.61, 2.61, 2.65, 2.66, 2.7, 2.71, 2.73, 2.74]}, "next_atom_beyond_those_A": 3.32, "Voronoi_volume_A3": 15.6, "from_the_nearest_Ir_site_A": 0.08, "Bader_charge_e": 0.13, "moment_muB": -0.0}, "emptiest_Ir_site_before_it_was_emptied": {"height_A": -1.14, "neighbours_A": {"Si": [2.41], "Ir": [2.67, 2.69, 2.72, 2.72, 2.72, 2.72, 2.73, 2.74, 2.77]}, "next_atom_beyond_those_A": 3.35, "Voronoi_volume_A3": 14.8}, "nearest_atom_to_that_site_now_A": 2.37, "Ni_to_that_A": 2.77, "over_the_lowest_form_eV": {"r²SCAN": 0.85}}, {"form": "E", "Ni": {"height_A": -1.17, "neighbours_A": {"Si": [2.37], "Ir": [2.6, 2.62, 2.65, 2.66, 2.68, 2.69, 2.7, 2.73]}, "next_atom_beyond_those_A": 3.24, "Voronoi_volume_A3": 15.0, "from_the_nearest_Ir_site_A": 0.05, "Bader_charge_e": 0.12, "moment_muB": 0.0}, "emptiest_Ir_site_before_it_was_emptied": {"height_A": -1.14, "neighbours_A": {"Si": [2.41], "Ir": [2.67, 2.69, 2.72, 2.72, 2.72, 2.72, 2.73, 2.74, 2.77]}, "next_atom_beyond_those_A": 3.35, "Voronoi_volume_A3": 14.8}, "nearest_atom_to_that_site_now_A": 2.37, "Ni_to_that_A": 2.71, "over_the_lowest_form_eV": {"r²SCAN": 0.85}}], "lowest_form_over_the_lowest_state_of_Ni_here_eV": {"r²SCAN": 1.39, "PBEsol": 1.67, "RPBE": 1.32}, "main_hops": [{"hop": 1, "between_forms": ["D", "E"], "atoms_that_move_A": [["Ni", 2.76]], "Ni_at_the_top": {"height_A": -0.85, "neighbours_A": {"Si": [2.26], "Ir": [2.4, 2.45, 2.56], "C": [2.63]}, "next_atom_beyond_those_A": 2.93, "Voronoi_volume_A3": 17.4, "Bader_charge_e": 0.14, "moment_muB": 0.31}, "top_over_its_two_ends_eV": {"r²SCAN": [1.18, 1.18]}, "top_over_the_lowest_form_eV": {"r²SCAN": 2.03}}, {"hop": 2, "between_forms": ["C", "E"], "atoms_that_move_A": [["Ir", 2.33]], "Ir_at_the_top": {"height_A": -1.17, "neighbours_A": {"Si": [2.35], "Ir": [2.46, 2.48], "Ni": [2.53]}, "next_atom_beyond_those_A": 2.87, "Voronoi_volume_A3": 18.4, "Bader_charge_e": -0.55, "moment_muB": 0.49}, "top_over_its_two_ends_eV": {"r²SCAN": [2.01, 1.51]}, "top_over_the_lowest_form_eV": {"r²SCAN": 2.37}}, {"hop": 3, "between_forms": ["one that isn't listed", "one that isn't listed"], "atoms_that_move_A": [["Ir", 2.64]], "Ir_at_the_top": {"height_A": -2.09, "neighbours_A": {"Ir": [2.41, 2.49, 2.62, 2.64, 2.72], "Ni": [2.46]}, "next_atom_beyond_those_A": 3.27, "Voronoi_volume_A3": 17.9, "Bader_charge_e": -0.01, "moment_muB": 0.15}, "top_over_the_lowest_form_eV": {"r²SCAN": 2.38}}], "lowest_route_along_[-101]": {"hops_in_a_repeat": 9, "repeat_A": {"[-101]": 5.44, "[1-21]": 0.0}, "highest_hop": 3, "migration_barrier_eV": {"r²SCAN": 2.38, "PBEsol": 2.45, "RPBE": 2.32}}, "lowest_route_along_[1-21]": {"hops_in_a_repeat": 9, "repeat_A": {"[-101]": 2.72, "[1-21]": 4.71}, "highest_hop": 3, "migration_barrier_eV": {"r²SCAN": 2.38, "PBEsol": 2.45, "RPBE": 2.32}}}, {"defect": "Ni as an interstitial, or on a site beside an interstitial Ir atom", "searched": {"PET-MAD": {"starts": 127, "forms": 50, "paths": 411}, "r²SCAN": {"forms": 4, "paths": 4, "further_tops_looked_at": 2}}, "forms": [{"form": "A", "Ni": {"height_A": 0.78, "neighbours_A": {"C": [2.0, 2.02, 2.5], "Si": [2.05, 2.21, 2.26], "Ir": [2.43]}, "next_atom_beyond_those_A": 2.52, "Voronoi_volume_A3": 10.0, "from_the_nearest_Ir_site_A": 2.32, "Bader_charge_e": -0.12, "moment_muB": 0.0}, "host_atoms_well_off_their_sites": 1, "over_the_lowest_form_eV": {"r²SCAN": 0.0}}, {"form": "B", "Ni": {"height_A": 0.78, "neighbours_A": {"C": [2.0, 2.01, 2.5], "Si": [2.05, 2.21, 2.25], "Ir": [2.43]}, "next_atom_beyond_those_A": 2.53, "Voronoi_volume_A3": 10.0, "from_the_nearest_Ir_site_A": 2.32, "Bader_charge_e": -0.12, "moment_muB": 0.0}, "host_atoms_well_off_their_sites": 1, "over_the_lowest_form_eV": {"r²SCAN": 0.06}}, {"form": "C", "Ni": {"height_A": 0.42, "neighbours_A": {"C": [1.74], "Si": [2.16, 2.2, 2.21], "Ir": [2.28, 2.37, 2.46]}, "next_atom_beyond_those_A": 3.27, "Voronoi_volume_A3": 10.7, "from_the_nearest_Ir_site_A": 2.07, "Bader_charge_e": -0.32, "moment_muB": 0.2}, "over_the_lowest_form_eV": {"r²SCAN": 0.71}}], "lowest_form_over_the_lowest_state_of_Ni_here_eV": {"r²SCAN": 2.34, "PBEsol": 2.21, "RPBE": 2.25}, "main_hops": [{"hop": 1, "between_forms": ["A", "one that isn't listed"], "atoms_that_move_A": [["Ni", 1.66], ["Si", 0.88]], "Ni_at_the_top": {"height_A": 0.51, "neighbours_A": {"C": [1.81], "Si": [2.04, 2.21], "Ir": [2.33, 2.33]}, "next_atom_beyond_those_A": 2.68, "Voronoi_volume_A3": 11.1, "Bader_charge_e": -0.25, "moment_muB": 0.0}, "top_over_the_lowest_form_eV": {"r²SCAN": 1.02}}, {"hop": 2, "between_forms": ["A", "one that isn't listed"], "atoms_that_move_A": [["Ni", 1.51]], "Ni_at_the_top": {"height_A": 0.5, "neighbours_A": {"C": [1.81], "Si": [2.04, 2.21], "Ir": [2.33, 2.33]}, "next_atom_beyond_those_A": 2.68, "Voronoi_volume_A3": 11.1, "Bader_charge_e": -0.25, "moment_muB": 0.0}, "top_over_the_lowest_form_eV": {"r²SCAN": 1.02}}, {"hop": 3, "between_forms": ["B", "C"], "atoms_that_move_A": [["Ni", 1.51]], "Ni_at_the_top": {"height_A": 0.48, "neighbours_A": {"C": [1.82], "Si": [2.05, 2.21], "Ir": [2.32, 2.33]}, "next_atom_beyond_those_A": 2.69, "Voronoi_volume_A3": 11.0, "Bader_charge_e": -0.25, "moment_muB": -0.0}, "top_over_its_two_ends_eV": {"r²SCAN": [0.96, 0.32]}, "top_over_the_lowest_form_eV": {"r²SCAN": 1.03}}], "lowest_route_along_[-101]": {"hops_in_a_repeat": 7, "repeat_A": {"[-101]": 2.72, "[1-21]": 4.71}, "highest_hop": 3, "migration_barrier_eV": {"r²SCAN": 1.03, "PBEsol": 1.11, "RPBE": 0.9}}, "lowest_route_along_[1-21]": {"hops_in_a_repeat": 7, "repeat_A": {"[-101]": 2.72, "[1-21]": 4.71}, "highest_hop": 3, "migration_barrier_eV": {"r²SCAN": 1.03, "PBEsol": 1.11, "RPBE": 0.9}}}], "result": {"in the perfect crystal": {"carried_in_r²SCAN_by": "Ni in place of Ir, with one Ir vacancy", "activation_energy_eV": {"r²SCAN": 3.98, "PBEsol": 4.33, "RPBE": 3.77}}, "along [-101]": {"carried_in_r²SCAN_by": "Ni as an interstitial, or on a site beside an interstitial Ir atom", "activation_energy_eV": {"r²SCAN": 3.36, "PBEsol": 3.32, "RPBE": 3.14}}, "along [1-21]": {"carried_in_r²SCAN_by": "Ni as an interstitial, or on a site beside an interstitial Ir atom", "activation_energy_eV": {"r²SCAN": 3.36, "PBEsol": 3.32, "RPBE": 3.14}}, "segregation_energy_eV_negative_if_bound": {"r²SCAN": -0.31, "PBEsol": -0.28, "RPBE": -0.3}, "easiest_top_over_the_lowest_state_in_the_perfect_crystal_eV": {"r²SCAN": 3.06, "PBEsol": 3.03, "RPBE": 2.85}, "easiest_direction_less_the_perfect_crystal_eV": {"r²SCAN": -0.62, "PBEsol": -1.01, "RPBE": -0.63}, "agreement": "The methods agree on the sign. In r²SCAN, PBEsol and RPBE the activation energy is lower along the interface. They span 0.39 eV, or 39% of the largest.", "with_the_segregation_energy_counted": {"about": "That difference plus the segregation energy is the change in the activation energy of the flux of Ni, while it's dilute and in equilibrium with the perfect crystal. A strongly bound one soon fills its sites, and then gains less.", "easiest_direction_less_the_perfect_crystal_eV": {"r²SCAN": -0.93, "PBEsol": -1.29, "RPBE": -0.92}, "agreement": "The methods agree on the sign. In r²SCAN, PBEsol and RPBE that flux has a lower activation energy along the interface. They span 0.37 eV, or 29% of the largest."}, "log10_rates": {"about": "The common logarithm of (kT/h) exp(−E/kT), per second, with that activation energy as E. The prefactor is assumed, and entropies and correlation are left out, so it may be off by a few powers of ten.", "at_100_C": {"easiest direction": {"r²SCAN": -32.5, "PBEsol": -31.9, "RPBE": -29.5, "spread": 3.0}, "perfect crystal": {"r²SCAN": -40.9, "PBEsol": -45.6, "RPBE": -38.0, "spread": 7.6}}, "at_400_C": {"easiest direction": {"r²SCAN": -12.0, "PBEsol": -11.7, "RPBE": -10.4, "spread": 1.6}, "perfect crystal": {"r²SCAN": -16.7, "PBEsol": -19.3, "RPBE": -15.1, "spread": 4.2}}}}, "structures": {"of": "Ni as an interstitial, or on a site beside an interstitial Ir atom, at the interface, relaxed in r²SCAN", "cell_A": [[8.1561, 4.7089, 0.0], [-8.1561, 4.7089, 0.0], [0.0, 0.0, 23.4848]], "interface_at_z_A": 11.74, "symbols": "Si Si Si C C C Si Si Si C C C Si Si Si C C C Ir Ir Ir Ir Ir Ir Ir Ir Ir Ir Ir Ir Si Si Si C C C Si Si Si C C C Si Si Si C C C Si Si Si C C C Si Si Si C C C Si Si Si C C C Si Si Si C C C Si Si Si C C C Si Si Si C C C Ir Ir Ir Ir Ir Ir Ir Ir Ir Ir Ir Ir Ir Ir Ir Ir Ir Ir Ir Ir Ir Ir Ir Ir Ir Ir Ir Ir Ir Ir Ir Ir Ir Ir Ir Ir Ir Ir Ir Ir Ir Ir Ir Ir Ir Ir Ir Ir Ir Ir Ir Ir Ir Ir Ir Ir Ir Ir Ir Ir Ni", "lowest_form_A": [[2.73, 1.57, 20.45], [-2.7, 4.69, 20.45], [-0.01, 3.13, 20.45], [-1.8, 3.13, 20.97], [0.91, 1.56, 21.09], [0.91, 4.7, 21.06], [0.01, 6.28, 20.45], [-5.42, 9.4, 20.45], [-2.72, 7.84, 20.45], [-4.52, 7.84, 20.97], [-1.8, 6.27, 21.09], [-1.8, 9.41, 21.06], [5.45, 6.28, 20.45], [0.02, 9.4, 20.45], [2.71, 7.84, 20.45], [0.91, 7.84, 20.97], [3.63, 6.27, 21.09], [3.63, 9.41, 21.06], [0.9, 3.14, 23.01], [2.29, 0.78, 23.01], [4.99, 0.76, 23.01], [-1.8, 3.13, 23.06], [-1.82, 7.85, 23.01], [-0.43, 5.49, 23.01], [2.27, 5.46, 23.01], [-4.52, 7.84, 23.06], [3.62, 7.85, 23.01], [5.01, 5.49, 23.01], [7.7, 5.46, 23.01], [0.91, 7.84, 23.06], [2.63, 2.4, 12.53], [2.66, 4.81, 12.93], [-0.08, 3.3, 12.9], [-1.83, 3.2, 13.6], [0.84, 1.72, 13.5], [0.88, 4.8, 13.62], [0.9, 4.76, 15.47], [-1.82, 3.18, 15.46], [0.91, 1.63, 15.42], [-0.9, 1.61, 16.07], [-0.92, 4.75, 16.06], [1.81, 3.18, 16.07], [1.81, 3.16, 17.95], [-0.9, 1.59, 17.95], [-0.91, 4.73, 17.94], [-2.72, 4.73, 18.56], [0.01, 3.16, 18.56], [2.72, 1.58, 18.55], [0.04, 6.35, 12.87], [-0.14, 9.41, 12.86], [-2.76, 7.99, 12.9], [-4.49, 8.05, 13.66], [-1.85, 6.34, 13.42], [-1.83, 9.47, 13.63], [-1.81, 9.46, 15.48], [-4.54, 7.9, 15.48], [-1.82, 6.31, 15.39], [-3.63, 6.31, 16.04], [-3.62, 9.46, 16.09], [-0.91, 7.87, 16.05], [-0.9, 7.86, 17.94], [-3.62, 6.29, 17.94], [-3.62, 9.44, 17.96], [-5.44, 9.44, 18.56], [-2.7, 7.86, 18.56], [-0.0, 6.28, 18.56], [5.53, 6.33, 12.89], [5.36, 9.39, 12.87], [2.75, 7.8, 12.91], [0.91, 7.9, 13.58], [3.66, 6.3, 13.48], [3.64, 9.3, 13.6], [3.61, 9.45, 15.44], [0.91, 7.9, 15.45], [3.64, 6.31, 15.44], [1.82, 6.32, 16.06], [1.8, 9.47, 16.05], [4.53, 7.88, 16.07], [4.53, 7.86, 17.95], [1.82, 6.3, 17.95], [1.81, 9.44, 17.94], [-0.0, 9.44, 18.56], [2.73, 7.87, 18.56], [5.44, 6.29, 18.57], [2.27, 2.32, 1.74], [0.92, 4.68, 1.67], [-1.81, 4.7, 1.74], [-0.43, 2.32, 1.74], [3.64, 1.52, 3.93], [2.28, 3.88, 3.93], [-0.44, 3.89, 3.93], [0.92, 1.53, 3.96], [4.99, 0.74, 6.15], [-1.8, 3.09, 6.16], [0.94, 3.08, 6.16], [2.28, 0.72, 6.15], [-1.78, 4.65, 8.37], [-0.44, 2.28, 8.35], [2.28, 2.29, 8.37], [0.93, 4.64, 8.37], [-0.41, 3.81, 10.58], [0.92, 1.47, 10.52], [3.64, 1.47, 10.57], [2.3, 3.9, 10.72], [-0.45, 7.03, 1.74], [-1.8, 9.39, 1.67], [-4.53, 9.4, 1.74], [-3.15, 7.03, 1.74], [0.92, 6.23, 3.93], [-0.44, 8.59, 3.93], [-3.15, 8.59, 3.93], [-1.8, 6.24, 3.96], [2.28, 5.43, 6.14], [-4.51, 7.79, 6.18], [-1.79, 7.79, 6.16], [-0.44, 5.43, 6.15], [-4.51, 9.35, 8.37], [-3.16, 6.98, 8.38], [-0.44, 7.0, 8.38], [-1.79, 9.35, 8.36], [-3.11, 8.52, 10.6], [-1.78, 6.2, 10.57], [0.89, 6.22, 10.6], [-0.42, 8.6, 10.6], [4.99, 7.03, 1.74], [3.64, 9.39, 1.68], [0.91, 9.4, 1.74], [2.29, 7.03, 1.74], [6.36, 6.23, 3.93], [5.0, 8.59, 3.93], [2.28, 8.59, 3.93], [3.64, 6.24, 3.96], [7.71, 5.44, 6.15], [0.92, 7.79, 6.18], [3.65, 7.79, 6.14], [5.0, 5.43, 6.15], [0.93, 9.35, 8.35], [2.29, 6.97, 8.35], [5.01, 6.99, 8.36], [3.65, 9.33, 8.33], [2.34, 8.47, 10.55], [3.66, 6.19, 10.55], [6.32, 6.21, 10.61], [5.04, 8.61, 10.59], [-6.11, 5.15, 12.52]], "top_of_the_easiest_route_A": [[2.73, 1.57, 20.45], [-2.7, 4.69, 20.45], [-0.01, 3.13, 20.45], [-1.8, 3.13, 20.97], [0.91, 1.56, 21.09], [0.91, 4.7, 21.06], [0.01, 6.28, 20.45], [-5.42, 9.4, 20.45], [-2.72, 7.84, 20.45], [-4.52, 7.84, 20.97], [-1.8, 6.27, 21.09], [-1.8, 9.41, 21.06], [5.45, 6.28, 20.45], [0.02, 9.4, 20.45], [2.71, 7.84, 20.45], [0.91, 7.84, 20.97], [3.63, 6.27, 21.09], [3.63, 9.41, 21.06], [0.9, 3.14, 23.01], [2.29, 0.78, 23.01], [4.99, 0.76, 23.01], [-1.8, 3.13, 23.06], [-1.82, 7.85, 23.01], [-0.43, 5.49, 23.01], [2.27, 5.46, 23.01], [-4.52, 7.84, 23.06], [3.62, 7.85, 23.01], [5.01, 5.49, 23.01], [7.7, 5.46, 23.01], [0.91, 7.84, 23.06], [2.75, 1.6, 12.87], [2.66, 4.65, 12.88], [-0.06, 3.31, 12.91], [-1.85, 3.2, 13.62], [0.84, 1.7, 13.48], [0.9, 4.73, 13.63], [0.9, 4.73, 15.48], [-1.83, 3.17, 15.47], [0.87, 1.6, 15.41], [-0.92, 1.6, 16.07], [-0.92, 4.74, 16.07], [1.8, 3.14, 16.07], [1.81, 3.14, 17.95], [-0.91, 1.58, 17.95], [-0.91, 4.72, 17.95], [-2.73, 4.72, 18.56], [0.0, 3.15, 18.56], [2.72, 1.56, 18.56], [0.09, 6.27, 12.91], [-0.57, 10.06, 12.65], [-2.79, 7.95, 12.9], [-4.56, 7.86, 13.6], [-1.8, 6.34, 13.43], [-1.98, 9.5, 13.66], [-1.84, 9.45, 15.49], [-4.55, 7.86, 15.46], [-1.82, 6.31, 15.4], [-3.62, 6.3, 16.06], [-3.65, 9.43, 16.09], [-0.92, 7.87, 16.06], [-0.91, 7.85, 17.95], [-3.62, 6.29, 17.95], [-3.64, 9.42, 17.96], [-5.45, 9.43, 18.57], [-2.71, 7.85, 18.56], [-0.01, 6.28, 18.56], [5.39, 6.37, 12.93], [5.4, 9.42, 12.89], [2.83, 7.88, 12.98], [1.03, 7.67, 13.69], [3.6, 6.26, 13.49], [3.64, 9.46, 13.62], [3.62, 9.44, 15.47], [0.9, 7.87, 15.49], [3.61, 6.28, 15.45], [1.81, 6.29, 16.09], [1.79, 9.45, 16.06], [4.51, 7.86, 16.07], [4.52, 7.85, 17.95], [1.81, 6.28, 17.96], [1.8, 9.43, 17.95], [-0.01, 9.43, 18.56], [2.72, 7.86, 18.56], [5.43, 6.27, 18.56], [2.27, 2.33, 1.74], [0.92, 4.69, 1.67], [-1.8, 4.7, 1.74], [-0.43, 2.33, 1.74], [3.65, 1.54, 3.92], [2.28, 3.89, 3.92], [-0.43, 3.89, 3.92], [0.93, 1.54, 3.96], [5.01, 0.76, 6.13], [-1.78, 3.1, 6.18], [0.94, 3.11, 6.15], [2.3, 0.74, 6.14], [-1.77, 4.66, 8.36], [-0.41, 2.3, 8.37], [2.3, 2.32, 8.36], [0.95, 4.67, 8.36], [-0.38, 3.83, 10.6], [0.96, 1.5, 10.54], [3.6, 1.52, 10.6], [2.33, 3.92, 10.6], [-0.44, 7.04, 1.74], [-1.8, 9.4, 1.67], [-4.52, 9.41, 1.74], [-3.14, 7.04, 1.74], [0.93, 6.25, 3.92], [-0.44, 8.61, 3.92], [-3.15, 8.61, 3.92], [-1.79, 6.25, 3.95], [2.29, 5.46, 6.13], [-4.5, 7.81, 6.17], [-1.78, 7.82, 6.14], [-0.43, 5.45, 6.14], [-4.49, 9.37, 8.35], [-3.14, 7.0, 8.36], [-0.42, 7.0, 8.33], [-1.8, 9.39, 8.32], [-3.13, 8.53, 10.59], [-1.76, 6.21, 10.54], [0.9, 6.25, 10.61], [-0.51, 8.56, 10.42], [4.99, 7.03, 1.74], [3.64, 9.4, 1.67], [0.92, 9.41, 1.74], [2.29, 7.04, 1.74], [6.37, 6.25, 3.92], [5.0, 8.6, 3.92], [2.29, 8.61, 3.93], [3.64, 6.25, 3.94], [7.72, 5.46, 6.14], [0.94, 7.81, 6.17], [3.66, 7.82, 6.13], [5.0, 5.46, 6.13], [0.96, 9.37, 8.35], [2.31, 7.0, 8.34], [5.03, 7.02, 8.36], [3.68, 9.38, 8.32], [2.47, 8.5, 10.49], [3.68, 6.19, 10.54], [6.38, 6.23, 10.74], [5.07, 8.64, 10.61], [0.94, -0.67, 12.22]]}, "notes_on_the_results": {"doubts": ["For Ni as an interstitial, or on a site beside an interstitial Ir atom, at the interface: it probably lies lower just beyond the searched zone, so it may not stay at the interface."]}, "run_times": ["search for forms and paths on the learned potential PET-MAD, 18 runs (107 to 145 atoms): 2 to 872 s each on 8 vCPUs (AMD EPYC, Intel Xeon).", "search for forms and paths on the learned potential PET-MAD, 2 runs (143 to 145 atoms): 1,117 to 3,697 s each on 16 vCPUs (AMD EPYC, Intel Xeon).", "force constants on the learned potential PET-MAD, from which DFT's optimiser starts, 15 runs (143 to 145 atoms): 46 to 186 s each on 8 vCPUs (AMD EPYC, Intel Xeon).", "r²SCAN relaxations of forms, paths and saddles in the DFT code, 18 runs (143 to 145 atoms): 20 to 170 s each on one H100.", "r²SCAN single point, with a search for lower electronic states, in the DFT code, 22 runs (107 to 145 atoms): 35 to 62 s each on one H100.", "PBEsol stresses of the perfect crystal, for its lattice, in the DFT code (1 atoms): 5 s on 16 vCPUs (AMD EPYC).", "PBEsol single point, with a search for lower electronic states, in the DFT code, 12 runs (107 to 145 atoms): 19 to 31 s each on one H100.", "RPBE stresses of the perfect crystal, for its lattice, in the DFT code (1 atoms): 5 s on 16 vCPUs (AMD EPYC).", "RPBE single point, with a search for lower electronic states, in the DFT code, 12 runs (107 to 145 atoms): 21 to 35 s each on one H100.", "r²SCAN single point, with a search for lower electronic states, in the DFT code, 2 runs (108 to 144 atoms): 42 to 49 s each on one H200.", "PBEsol single point, with a search for lower electronic states, in the DFT code, 2 runs (108 to 144 atoms): 110 to 323 s each on 16 vCPUs (AMD EPYC).", "RPBE single point, with a search for lower electronic states, in the DFT code, 2 runs (108 to 144 atoms): 113 to 300 s each on 16 vCPUs (AMD EPYC).", "r²SCAN relaxations of forms, paths and saddles in the DFT code, 6 runs (107 to 108 atoms): 628 to 1,552 s each on 16 vCPUs (AMD EPYC 9755, Intel Xeon 6975P-C)."]}